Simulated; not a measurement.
{"formula": "Y3Mn2Ge7", "space_group": "Cmmm", "property": "magnetic ground state among collinear orders", "method": {"name": "r²SCAN", "program": "dft", "known_error": "On metals of V to Ni other than oxides and halides in our tests, it told rightly whether a magnet has a net moment or is an antiferromagnet in 82 of 96, made strong magnets' net moments 14% too large on average, and gave moments to 13 of 22 that have no magnetic order. Its competing phases and elements may have used any of our builds. Put on one zero, their energies agreed within 0.13 meV per atom in nine of ten, but about one magnetic run in fifty ended in another state."}, "notes": ["The moments are spins alone, and a site's is that within a sphere whose radius is about 0.4 of its atom's shortest bond.", "A label such as Ge2 counts that element's sites, in the structure's order.", "Plain r²SCAN's moments in the antiferromagnetic metals that we tested were about right where the measured ones are large, but 1 to 2 μB too high where those are about 2 μB or less. Plain r²SCAN also gives moments, small or large, to many metals that have no magnetic order."], "caution": "Some of these results are doubtful; see the notes after them.", "values": {"magnetic_order": "antiferromagnetic", "kind_of_order_is_decided_in_this_method": true, "net_moment_μB_per_formula_unit": 0.0, "site_moments_μB": {"Mn": [2.51, -2.51], "Ge2": [0.04, -0.04], "Ge4": [0.07, -0.07]}, "list_of_orders": [{"order": "the ground state's order (spins opposed in none of the Mn–Mn pairs at 4.24 Å, all at 4.31 Å, none at 6.47 Å and half at 6.59 Å)", "energy_meV_per_magnetic_atom": -99}, {"order": "spins opposed in all of the Mn–Mn pairs at 4.24 Å, none at 4.31 Å, none at 6.47 Å and all at 6.59 Å", "energy_meV_per_magnetic_atom": -81}, {"order": "spins opposed in all of the Mn–Mn pairs at 4.24 Å, none at 4.31 Å, none at 6.47 Å and none at 6.59 Å", "energy_meV_per_magnetic_atom": -77}, {"order": "spins opposed in all of the Mn–Mn pairs at 4.24 Å, all at 4.31 Å, none at 6.47 Å and half at 6.59 Å", "energy_meV_per_magnetic_atom": -71}, {"order": "parallel spins", "energy_meV_per_magnetic_atom": 0}]}, "structure": {"cell": {"a": 4.267, "b": 25.332, "c": 4.28}, "sites": [["Y", "2a", 0, 0, 0], ["Y", "4j", 0, 0.3154, 0.5], ["Mn", "4i", 0, 0.1268, 0], ["Ge", "2c", 0.5, 0, 0.5], ["Ge", "4i", 0, 0.2208, 0], ["Ge", "4i", 0, 0.4119, 0], ["Ge", "4j", 0, 0.0874, 0.5]], "relaxed_in": "r²SCAN", "starting_structure": "a calculated one from the Alexandria database"}, "ground_state": {"method": "r²SCAN", "program": "dft", "energy_above_hull_meV_per_atom": 111}, "notes_on_the_results": {"notes": ["By their coarse meshes of k-points, the list's energies can be several meV off.", "Spins are opposed in half of the Mn–Mn pairs at 4.27 Å and in all at 6.04 Å. The spins form (110) layers 1.1 to 3.1 Å apart, two up and two down.", "This is the lowest state found from 18 collinear starts. The list's distances and energies, per Mn, are from rougher runs with fewer k-points, on the structure relaxed from parallel spins. With the two compared states relaxed and with the full k-points, this state lies 100 meV per Mn below parallel spins. The list leaves out further states, from −45 up.", "By our own fit to the orders' energies, the couplings compete. So a non-collinear order, which this search leaves out, may be lower.", "In its magnetic order, a distortion strains the crystal by up to 0.5% and shifts atoms by up to 0.03 Å, which is averaged out in the structure that is given."]}}